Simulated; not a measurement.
{"formula": "Fr2NaMoCl6", "space_group": "Fm-3m", "property": "magnetic ground state among collinear orders", "method": {"name": "r²SCAN+U+rVV10 (U = 2.7 eV on Mo)", "program": "dft", "known_error": "On oxides and halides with a U in our tests, it told rightly whether a magnet has a net moment or is an antiferromagnet in 158 of 184, missed measured ordered moments by 0.3 μB on average, and gave an order to 10 of 11 that really have none."}, "notes": ["The moments are spins alone, and a site's is that within a sphere whose radius is about 0.4 of its atom's shortest bond. That holds only a third to three quarters of a 4d or 5d ion's spin.", "The values with spin–orbit coupling rest on a further run, with no atom moved and the spins started along c. All the others leave it out.", "Nearly all the compounds of Fr from which the hull is built are copies of like elements' compounds, so a missing competing phase is likelier than usual."], "caution": "Some of these results are doubtful; see the notes after them.", "structure": {"cell": {"a": 10.448}, "sites": [["Fr", "8c", 0.25, 0.25, 0.25], ["Na", "4a", 0, 0, 0], ["Mo", "4b", 0.5, 0.5, 0.5], ["Cl", "24e", 0.2629, 0, 0]], "relaxed_in": "r²SCAN+U+rVV10 (U = 2.7 eV on Mo)", "starting_structure": "a guess, made by putting other elements into another crystal's structure, with its cell estimated from like compounds, by learned potentials and a fit to DFT's volumes"}, "values": {"magnetic_order": "antiferromagnetic", "kind_of_order_is_decided_in_this_method": true, "net_moment_μB_per_formula_unit": 0.0, "site_moments_μB": {"Mo": [2.15, -2.15]}, "with_spin_orbit": {"sizes_of_spin_moments_μB": {"Mo": 2.15}}, "without_it_on_the_same_k_points": {"sizes_of_spin_moments_μB": {"Mo": 2.15}}, "list_of_orders": [{"order": "the ground state's order (spins opposed in 2/3 of the Mo–Mo pairs at 7.39 Å)", "energy_meV_per_magnetic_atom": -1.8}, {"order": "spins opposed in half of the Mo–Mo pairs at 7.39 Å", "energy_meV_per_magnetic_atom": -1.4}, {"order": "parallel spins", "energy_meV_per_magnetic_atom": 0}, {"order": "no moments", "energy_meV_per_magnetic_atom": 3416}]}, "ground_state": {"method": "r²SCAN+U+rVV10", "program": "dft", "energy_above_hull_meV_per_atom": 0}, "notes_on_the_results": {"notes": ["By their coarse meshes of k-points, the list's energies can be several meV off.", "Spins are opposed in 2/3 of the Mo–Mo pairs at 7.39 Å and in none at 10.45 Å. The spins form alternating (100) layers, 5.2 Å apart. With its spins parallel, the net moment is 3.00 μB per formula unit, which counts the spin outside the spheres too. The spins lie 7.4 Å or more apart and hardly couple, so they would be paramagnetic at all but the lowest temperatures.", "This is the lowest state found from four collinear starts. The list's distances and energies, per Mo, are from rougher runs with fewer k-points, on the structure relaxed from parallel spins. With the full k-points, and relaxed only where that promised a gain, this state lies 1.8 meV per Mo below parallel spins. Relaxing this order promised next to no gain, so its structure is the one to which the parallel start relaxed. In the list, the state at +3416 is a metal.", "The gap in r²SCAN+U+rVV10 may be too narrow, but a U on Mo or W can also open a gap in a crystal that is really a metal."]}}